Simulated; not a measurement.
{"formula": "MnHfSnO6", "space_group": "P4_2nm", "property": "lattice thermal conductivity", "of": {"temperature_K": 600}, "method": {"name": "the phonons' Boltzmann equation with three-phonon, four-phonon and isotope scattering but none by spins, and wave-like tunnelling between branches, on forces from r²SCAN+U", "program": "The DFT code, phono3py 4.13 and FourPhonon 1.3, with our own scripts for the force constants", "known_error": "In our test of r²SCAN near 300 K on 44 crystals that are bonded in three dimensions, it lay typically 13% above single crystals' measured values and 50% above polycrystals', and one in ten was off by a factor of 2. None of those was a metal or a magnet, or held hydrogen."}, "notes": ["The crystal is taken as perfectly ordered, and any mixing of its elements on one kind of site, as in a solid solution, would usually lower the conductivity, and greatly if their masses differ widely.", "The conductivity is a mean over directions, for the perfect lattice as it is at 0 K, whether or not that survives to this temperature.", "The force constants were fitted to the forces in 40 randomly displaced supercells, with Born charges found by perturbation theory with PBEsol+U, on the crystal as relaxed in that, with a U of 3.9 eV on Mn.", "The forces are those of the antiferromagnetic state that was calculated, at 0 K. Heat that the spins carry is left out, and so is their scattering of phonons. That scattering would lower the lattice's part, above all where the spins are disordered. In our test at 300 K, MnF₂, MnO and MnTe, and NiO and Fe₂O₃ with a U, came out at 0.7 to 1.4 times their measured conductivities, but Cr₂O₃ at 3.4 times.", "The strongest bonds set the cubic forces' share, which says little of a loosely held atom.", "The carriers' medians are weighted by the heat that each mode carries, and that of the free path needn't be the product of the other two. These medians follow whichever modes still carry the heat, so more scattering can raise them.", "Branches are counted from the lowest at each wavevector.", "The phonons' mesh has 405 wavevectors, and a listed mode's share of the heat is that of all its equivalent wavevectors together. The modes nearest Γ also stand for the longer waves that the mesh misses, so their shares, and those of the lowest frequencies, depend on the mesh.", "Tunnelling between branches is in the conductivity, and is left out of the shares of the heat and of the medians.", "The heat capacity and the diffusivity too are the vibrations' alone.", "Wavevectors q are in the reciprocal axes of the conventional cell.", "The values leave out spin–orbit coupling.", "The remaining notes are on the crystal's structure and ground state.", "In our tests on oxides, the gap in r²SCAN with a U missed measured ones by 0.5 eV on average, and was about as often too wide as too narrow.", "r²SCAN+U can choose the wrong magnetic order, or give one to a crystal that really has none."], "structure": {"cell": {"a": 4.677, "c": 9.297}, "sites": [["Mn", "2a", 0, 0, 0], ["Hf", "2a", 0, 0, 0.3328], ["Sn", "2a", 0, 0, 0.6656], ["O", "4c", 0.1894, 0.1894, 0.1562], ["O", "4c", 0.1868, 0.1868, 0.8428], ["O", "4c", 0.2096, 0.2096, 0.4996]], "relaxed_in": "r²SCAN+U (U = 1.7 eV on Mn)", "starting_structure": "a calculated one from the Alexandria database"}, "values": {"conductivity_W_per_m_K": 6.8, "conductivity_by_axis_W_per_m_K": {"a": 7.0, "b": 7.0, "c": 6.3}, "isotopically_pure_conductivity_W_per_m_K": 6.8, "conductivity_in_100_nm_grains_W_per_m_K": 4.8, "conductivity_by_axis_within_one_100_nm_grain_W_per_m_K": {"a": 5.1, "b": 5.1, "c": 4.1}, "frequency_below_which_heat_is_carried_in_100_nm_grains_cm-1": {"50%": 91, "90%": 257}, "percent_of_heat_by_the_lowest_three_branches_in_100_nm_grains": 55, "lattice_thermal_diffusivity_mm2_per_s": 2.0, "isochoric_heat_capacity_MJ_per_m3_K": 3.37, "heat_carriers": {"median_free_path_nm": 29, "median_speed_km_per_s": 3.2, "median_lifetime_ps": 8.1, "percent_of_heat_capacity_that_carries_half_the_heat": 0.66}, "frequency_below_which_heat_is_carried_cm-1": {"50%": 73, "90%": 213}, "percent_of_heat_by_frequency_cm-1": {"0 to 50": 30, "50 to 100": 39, "100 to 150": 13, "150 to 200": 5, "200 to 250": 4, "250 to 300": 2, "over 300": 5}, "percent_of_heat_by_branch": {"1": 29, "2": 18, "3": 20, "4": 5, "5": 7, "6": 2, "7 to 54": 19}, "modes_that_carry_the_most_heat": [{"branch": 1, "at": "q = (1/9, 0, 0)", "equivalent_wavevectors": 4, "frequency_cm-1": 30, "speed_km_per_s": 3.7, "lifetime_ps": 64, "percent_of_heat": 5.5}, {"branch": 3, "at": "q = (1/9, 0, 0)", "equivalent_wavevectors": 4, "frequency_cm-1": 49, "speed_km_per_s": 5.9, "lifetime_ps": 22, "percent_of_heat": 4.8}, {"branch": 1, "at": "q = (1/9, 0, 1/5)", "equivalent_wavevectors": 8, "frequency_cm-1": 39, "speed_km_per_s": 3.5, "lifetime_ps": 33, "percent_of_heat": 4.1}, {"branch": 3, "at": "q = (1/9, 0, 1/5)", "equivalent_wavevectors": 8, "frequency_cm-1": 74, "speed_km_per_s": 6.1, "lifetime_ps": 11, "percent_of_heat": 4.0}, {"branch": 3, "at": "q = (0, 0, 1/5)", "equivalent_wavevectors": 2, "frequency_cm-1": 56, "speed_km_per_s": 7.6, "lifetime_ps": 25, "percent_of_heat": 4.0}, {"branch": 1, "at": "q = (1/9, 1/9, 1/5)", "equivalent_wavevectors": 8, "frequency_cm-1": 38, "speed_km_per_s": 2.9, "lifetime_ps": 34, "percent_of_heat": 2.6}, {"branch": 2, "at": "q = (1/9, 0, 1/5)", "equivalent_wavevectors": 8, "frequency_cm-1": 49, "speed_km_per_s": 4.4, "lifetime_ps": 13, "percent_of_heat": 2.5}, {"branch": 1, "at": "q = (0, 0, 1/5)", "equivalent_wavevectors": 2, "frequency_cm-1": 27, "speed_km_per_s": 3.6, "lifetime_ps": 66, "percent_of_heat": 2.4}], "heat_capacity_weighted_anharmonic_linewidth_percent_of_frequency": 2.6, "cubic_forces_at_classical_thermal_displacements_percent_of_harmonic": 19, "four_phonon_percent_of_heat_carrying_phonons_scattering": 7, "tunnelling_percent_of_conductivity": 9}, "ground_state": {"method": "r²SCAN+U", "program": "dft", "energy_above_hull_meV_per_atom": 72, "magnetic_order": "antiferromagnetic"}, "notes_on_the_results": {"notes": ["The conductivity would be 7% higher without four-phonon scattering, and unchanged in the relaxation-time approximation.", "Our own correction for the longest sound waves, which phono3py's mesh samples poorly, gives 14% of the conductivity.", "The grains' walls are taken to scatter every phonon. The conductivity in grains includes 0.59 W/(m K) of tunnelling, which was calculated again with the walls' scattering added to the modes' widths. The values by axis within one grain include tunnelling.", "Tunnelling isn't calculated again for the mean values without four-phonon scattering and with one isotope of each element, but is held at 0.59 W/(m K).", "By the fitted force constants, the lowest optical mode at Γ is 78 cm⁻¹, moving the atoms mostly perpendicular to c, with 74% of its kinetic energy on Hf and 21% on Sn; and the lowest mode of the waves that double the cell, at Z, is 57 cm⁻¹, moving the atoms mostly perpendicular to c, with 61% of its kinetic energy on Hf, 21% on Sn and 11% on O. A mode can be low because its atoms are heavy, so these shares needn't show which atom is held most loosely.", "A separate calculation of its harmonic spectrum, by frozen waves, found no imaginary mode at its own wavevectors."]}, "run_times": {"this_property": ["Drawing of randomly displaced supercells: 3 s on 4 vCPUs (AMD EPYC).", "r²SCAN+U single point, 44 runs (spin-polarised): from 47 s (108 atoms, 6 k-points) to 4.9 min (180 atoms, 12 k-points) on 16 vCPUs (AMD EPYC), summing to 78 min.", "PBEsol+U single point (36 atoms, 32 k-points, spin-polarised): 32 s on 4 vCPUs (AMD EPYC).", "PBEsol+U single point (36 atoms, 100 k-points, spin-polarised): 21 s on 16 vCPUs (AMD EPYC).", "PBEsol+U relaxation (36 atoms, 32 k-points, spin-polarised, 5 steps): 16 s on 16 vCPUs (AMD EPYC).", "PBEsol+U single point with band energies, 2 runs (36 atoms, 100 k-points, spin-polarised): 16 s (bands at 3 k-points) and 42 s (bands at 39 k-points) on 16 vCPUs (AMD EPYC).", "PBEsol+U DFPT permittivity and Born charges with their ground state (36 atoms, 75 k-points, further k-points of its own for the field's response, spin-polarised): 2.4 min on 16 vCPUs (AMD EPYC).", "phono3py and FourPhonon, phonon Boltzmann transport with three-phonon scattering and randomly sampled four-phonon processes, after a fit of force constants to given forces (18 atoms, 405 three-phonon q-points): 2.9 min on 16 vCPUs (AMD EPYC).", "Together these used 23 vCPU-hours."]}}